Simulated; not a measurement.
{"formula": "RbDyO2", "space_group": "R-3m", "property": "point defect", "of": {"defect": "Mg on Dy's site"}, "method": {"name": "HSE06 supercell at one k-point, with the atoms held where r²SCAN left them after a search in PBEsol, and corrected for its size", "program": "VASP 6.6.1, with our DFT code for the band gap and the permittivities, and pydefect 0.10.1 for the correction", "known_error": "Only two deep acceptors' levels were checked, which were 0.06 and 0.13 eV deeper than measured; it binds localised holes less deeply than our study in r²SCAN, by up to 2 eV in the widest gaps."}, "notes": ["Charges from +3 to −1 were calculated, in a supercell of 48 atoms whose images lie 9.7 Å apart. There, at one mean-value k-point, away from Γ, VASP relaxed 14 defect structures with PBEsol, and then, with r²SCAN, the best at each charge that the defect held. A relaxation stops, often at its first step in the second functional, once it is predicted to gain under 4 meV more in the first or 8 meV in the second, and that gain is counted. One that runs out of steps may have up to 50 meV left. The size correction (after Kumagai and Oba) uses a static permittivity of 10.0 to 17.0 by axis.", "This Mg has no valence electron left to give once the defect's charge is −1, so at +1 the further holes are on the host's atoms. Only the nearest neighbours are listed, so longer bonds may be left out.", "The remaining notes are on the crystal's structure and ground state.", "Dy is calculated as trivalent, with its 4f electrons held in the core, so their moment and levels are left out. Its PAW file is pslibrary's, regenerated with an added f projector that was set by agreement with VASP.", "The gap in r²SCAN is usually too narrow, but the 4f levels that are left out, above all Pr's and Tb's, can really lie inside a wide gap, and make the real one narrower still."], "caution": "Some of these results are doubtful; see the notes after them.", "structure": {"cell": {"a": 3.478, "c": 19.527}, "sites": [["Rb", "3a", 0, 0, 0], ["Dy", "3b", 0, 0, 0.5], ["O", "6c", 0, 0, 0.2253]], "relaxed_in": "r²SCAN", "starting_structure": "a measured one from the Crystallography Open Database"}, "values": {"host_band_gap_eV": 5.08, "stable_charges": [1, -1], "transition_levels": [{"charges": "+1/-1", "above_valence_band_eV": 0.93, "below_conduction_band_eV": 4.14}]}, "ground_state": {"method": "r²SCAN", "program": "our DFT code", "energy_above_hull_meV_per_atom": 0, "magnetic_order_without_4f_moments": "none"}, "notes_on_the_results": {"notes": ["VASP then ran HSE06 on four of the defect's structures and on the perfect cell, with the atoms held. Those are the states that were stable in r²SCAN or might become so, and the hybrid hasn't tested any other charge. The valence-band top is the perfect cell's highest level, moved by r²SCAN's step from its k-point to the true top, and the gap of 5.1 eV is HSE06's by our DFT code. The 4f electrons of Dy are held in the core, so any band edge, level or trapping that they would bring is left out.", "As the Fermi level rises through the gap, the defect's charge goes from +1 to −1. (+1/−1) lies 0.93 eV above the valence-band top and 4.14 eV below the conduction-band bottom. It takes more than one electron at once (negative U), and there the charge 0 lies 0.12 eV higher.", "Counting from the valence-band top, the study from r²SCAN's energies, in the same gap, has (+1/0) unsettled at 0.41 eV; (0/−1) at 1.18 eV. That study's energy at a charge of 0 isn't plain r²SCAN's, whose self-interaction tends to spread a carrier. The trapped hole's energy is taken from its orbital, as calculated in the same structure without that carrier.", "At a charge of −1, it has 6 O at 2.27 to 2.34 Å, where Dy had 6 O at 2.31 Å. At a charge of +1, it has 6 O at 2.04 to 2.48 Å, where Dy had 6 O at 2.31 Å, and lies 0.4 Å off the site, and 2 O atoms have moved 0.8 Å towards the defect's site, and two O have formed a bond of 1.56 Å.", "With self-interaction taken out, the study in r²SCAN traps a hole 1.18 eV from the valence-band top, at a charge of 0. Methods can differ by half an eV or more on such a carrier, even on one structure.", "HSE06 often makes so wide a gap too narrow, by a few tenths of an eV or, in the widest, by over 2 eV, so levels may lie further from one edge or both than is given, and one just inside the true gap may be missed.", "Another form of this crystal is 2 meV per atom lower, so this one may be unstable to a distortion that this supercell can't hold."]}, "run_times": {"this_property": ["Our DFT code, r²SCAN single point (4 atoms, 196 k-points): 5 s on 4 vCPUs (AMD EPYC).", "Our DFT code, HSE06 single point with band energies (4 atoms, 81 k-points, bands at 2 k-points): 19 s on 16 vCPUs (AMD EPYC).", "Our DFT code, r²SCAN single point with band energies (4 atoms, 432 k-points, bands at 4 k-points): 7 s on 4 vCPUs (AMD EPYC).", "Our DFT code, r²SCAN DFPT Γ-point phonons, permittivity and Born charges with their ground state (4 atoms, 196 k-points, 256-point k-mesh for the field's response in a reduced basis, 672-point k-mesh for the sum of the electric susceptibility): 99 s on 4 vCPUs (Intel Xeon 6975P-C).", "pydefect, finite-size charge corrections, 24 runs: 2 to 3 s each on 4 vCPUs, summing to 63 s.", "Its runs, timed or not, include those on the perfect crystal, and the semilocal search for the defect's structures."]}}